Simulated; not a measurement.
{"formula": "LuTaO4", "space_group": "P2_1/c", "property": "lattice thermal conductivity", "of": {"temperature_K": 300}, "method": {"name": "the phonons' Boltzmann equation by relaxation times, with three-phonon and isotope scattering, and wave-like tunnelling between branches, on forces from r²SCAN", "program": "The DFT code and phono3py 4.13, with our own scripts for the force constants", "known_error": "In our tests near 300 K, some in PBEsol, crystals that were too anharmonic for this method or had imaginary modes came out at 0.3 to 4 times the measured value."}, "notes": ["The crystal is taken as perfectly ordered, and any mixing of its elements on one kind of site, as in a solid solution, would usually lower the conductivity, and greatly if their masses differ widely.", "Wavevectors q are in the reciprocal axes of the conventional cell.", "The values leave out spin–orbit coupling.", "The remaining notes are on the crystal's structure and ground state.", "In a wide-gap oxide of Ti, V, Nb, Ta, Mo or W, the gap in r²SCAN is typically 0 to 15% below the measured edge of absorption, by our tests.", "With spin–orbit coupling a gap in r²SCAN is usually too narrow, so it needn't be nearer the real one than the gap without."], "caution": "Some of these results are doubtful; see the notes after them.", "values": {"conductivity_W_per_m_K": null}, "structure": {"cell": {"a": 7.481, "b": 5.239, "c": 7.486, "beta": 98.03}, "sites": [["Lu", "4e", 0.1474, 0.2227, 0.383], ["Ta", "4e", 0.3355, 0.731, 0.1816], ["O", "4e", 0.1066, 0.5199, 0.1744], ["O", "4e", 0.18, 0.0129, 0.1135], ["O", "4e", 0.3293, 0.619, 0.9339], ["O", "4e", 0.4306, 0.0991, 0.8107]], "relaxed_in": "r²SCAN", "starting_structure": "a guess, made by putting other elements into another crystal's structure, and relaxing or resizing it with learned potentials"}, "ground_state": {"method": "r²SCAN", "program": "dft", "energy_above_hull_meV_per_atom": 20, "magnetic_order": "none"}, "notes_on_the_results": {"notes": ["The conductivity isn't settled, since the fitted force constants give imaginary phonons, among them one of 8i cm⁻¹ at q = (1/4, 0, 0) (in the Brillouin zone of P2_1/c), moving the atoms mostly along b, with 43% of its kinetic energy on Ta, 43% on Lu and 14% on O, which may be the fit's error or a real instability.", "With the imaginary modes simply left out, phono3py gives 2.8 W/(m K) at 300 K, as a mean over directions, with principal values from 2.1 to 3.1. That is by relaxation times and tunnelling, and without four-phonon scattering. It may be far off, and counts as no value. In our test in DFT, five real crystals with modes of up to 110i cm⁻¹ came out at 0.3 to 1.9 times their measured conductivities.", "Its harmonic spectrum, by frozen waves, leaves it unsettled whether any mode is imaginary. The lowest came out at 1i cm⁻¹ at q = (1/6, 0, 0).", "The remaining notes are on the crystal's structure and ground state.", "The crystal lies 20 meV per atom above another structure of this formula, one from the Materials Project in space group P2/c."]}, "run_times": {"this_property": ["Drawing of randomly displaced supercells: 2 s on 4 vCPUs (AMD EPYC).", "r²SCAN single point, 68 runs: from 8 s (72 atoms, 6 k-points) to 54 s (120 atoms, 6 k-points) on 16 vCPUs, summing to 24 min.", "r²SCAN single point, 6 runs (72 atoms, 4 k-points): 27 to 32 s each on 4 vCPUs (AMD EPYC), summing to 3.0 min.", "r²SCAN DFPT permittivity and Born charges with their ground state (24 atoms, 32 k-points, further k-points of its own for the field's response): 22 s on 16 vCPUs (AMD EPYC).", "phono3py, harmonic phonons, after a fit of force constants to given forces (24 atoms, 225 q-points): 3.3 min on 16 vCPUs (AMD EPYC).", "phono3py, phonon Boltzmann transport by relaxation times with three-phonon scattering, after a fit of force constants to given forces (24 atoms, 225 q-points): 5.0 min on 16 vCPUs (AMD EPYC).", "Together these used 8.8 vCPU-hours."]}}